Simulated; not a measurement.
{"property": "core-level binding energies and their shifts (XPS)", "surface": "bare Mo(110)", "species": "tBuCOOH (pivalic acid), adsorbed whole. 1 of its C is bonded to 1 Mo of the surface; 1 of its O is bonded to 3 Mo of the surface; 1 of its O is bonded to 1 Mo of the surface.", "structure_from": "r²SCAN+rVV10 in our DFT code relaxed it, after a search with a learned potential. It's the lowest structure found in which the adsorbate stays whole, and its reactions, which may lead lower, weren't searched for. In that functional it lies at -2.17 eV from the clean slab and the free adsorbate.", "series": ["Core levels after adsorption of the carboxylic acids, RCOOH, on bare Mo(110), changing the group R", "Core levels after adsorption of tBuCOOH on the close-packed faces of bare metals, changing the metal", "Core levels after adsorption of tBuCOOH on the metals, nitrides and oxides that meet in selective deposition, changing the surface"], "slab": "The slab was cut from the bulk crystal, with 4 atomic layers. The lowest 2 are held at the bulk's places. Here its cell has 64 Mo, 5 C, 2 O and 10 H in all, on 1.12 nm², which makes 0.89 of the added species per nm².", "definition": "A binding energy is the energy that takes one electron out of that atom's core shell, with the other electrons relaxed and the nuclei held, as in the main line of an X-ray photoelectron spectrum (XPS). It counts from the Fermi level. For a shift from a gas, the clean face's work function is added. A shift is this line less the other, so that a positive one is a higher binding energy. Its initial-state part is the change in the depth of the shell's Kohn–Sham level without a hole, and its final-state part is the rest, which is negative where the hole is better screened. Satellites, multiplets and vibrations are left out.", "method": "Plane-wave PAW DFT in VASP 6.6.1, in r²SCAN, RPBE and PBEsol, all on that one structure, with a cutoff of 450 eV, real-space projectors, Gaussian smearing of 0.15 eV, a Γ-centred 3×3 mesh, and the Coulomb kernel cut off across the vacuum. The PAW files are Mo_sv, C, O and H. Each energy is the difference of two self-consistent total energies, with and without the hole (ΔSCF). The hole is spherical and has no spin, and the rest of the core is frozen. The runs have no spin. The electron goes to the Fermi level. Our own classical correction, for a charge and its mirror image with the calculated dipole, takes out the repulsion of the hole's periodic images. Charges are Bader's, from critic2, and count the hole's own. They're only a rough guide to a shift, since a hole makes its atom's basin swell, and the border between two atoms of one element moves easily. So a species' gain of Bader electrons overstates what the hole draws from the slab, most of all where its atom is bonded to the surface. A bond here is a distance within about 0.4 Å of the sum of two covalent radii.", "scale": "The calculation gives only differences, so each functional is made to match one measured line of each element, which no shift depends on: O 1s at 539.9 eV in H2O gas (as given by Ozaki et al., 2016); C 1s at 290.84 eV in CH4 gas (as given by Wang and Chong, 2025); Mo 3d5/2 at 227.9 eV from the Fermi level in molybdenum (as given by the X-Ray Data Booklet).", "known_errors": "Our lab check was on faces of metals, clean and with atoms or small molecules. r²SCAN missed 19 measured shifts of the substrate's own top atoms by 0.07 eV on average, or 20% of their mean size (RPBE by 0.06 eV and PBEsol by 0.06 eV), and by 0.1 at most, and had the right sign in 15 of the 15 of 0.2 eV or more. It missed 34 binding energies by 0.20 eV on average, or 0.05% (RPBE by 0.26 eV and PBEsol by 0.27 eV), and by 0.7 at most. In a change of those from one species or surface to another it missed by 0.29 eV, or 23% of the changes' mean size. That met our own marks. It had no case like this one, with such a species on this sort of substrate, so these values' errors may be larger. On the molecules by which we chose the PAW files, r²SCAN's shifts differed on average from those of all-electron PySCF, whose whole core relaxes, by 0.03 eV for O (2%; 8 molecules; 0.05 eV in the final-state part alone), 0.05 eV for C (1%; 10 molecules; 0.03 eV in the final-state part alone) and 0.17 eV for Mo (3%; 4 molecules; 0.04 eV in the final-state part alone). In tests on Al, Cu or Ru, a line moved by 0.02 eV on average and 0.07 at most with the holes twice as far apart, at the same coverage (6 holes, in PBEsol); by 0.01 eV on average and 0.02 at most with a finer k-mesh (6 holes, in PBEsol); by 0.04 eV on average and 0.14 at most with a cutoff of 600 eV and exact projectors (6 holes, in r²SCAN). At the top of a tall species the holes' distance moved one by 0.11 eV. No thicker slab of a metal was tested. No shift of a surface species from a free molecule was checked against measurements, and such a one also has the error of the face's vacuum level. The lines are for this coverage, and include the field of the species in the other cells. In three PBEsol tests outside metals, a quarter of the coverage moved a line by 0.14 to 0.37 eV, or 14 to 27% of the species' change to the vacuum level. A line also depends on its structure: bonds 0.02 Å shorter moved one molecule's Hf 4f by 0.22 eV.", "substrate": {"about": "Its own lines are of a hole in a supercell of 64 atoms of the bulk crystal, at the slab's calculated lattice. The scales' crystals have lattices of their own, so even a pure metal's line can differ a little from the one that sets its scale.", "binding_energy_eV": {"Mo 3d5/2": {"r²SCAN": 227.9, "RPBE": 227.9, "PBEsol": 227.9}}, "clean_face's_work_function_eV": {"r²SCAN": 4.63, "RPBE": 4.45, "PBEsol": 4.74}, "work_function_with_the_species_in_r²SCAN_eV": 3.86}, "lines": [{"line": "O 1s", "atom": "O1", "which_is": "O in tBuCOOH, bonded to C, and to 3 Mo of the surface", "atoms_like_it_with_itself": 1, "bond_lengths_ang": {"C": [1.44], "surface Mo": [2.15, 2.19, 2.32]}, "height_over_the_clean_face's_outermost_heavy_atom_ang": 1.5, "binding_energy_eV": {"r²SCAN": 531.8, "RPBE": 531.81, "PBEsol": 532.03}, "shifts": [{"from": "free tBuCOOH's O bonded to C", "eV": {"RPBE": -1.47, "PBEsol": -1.14}, "initial-state_part_in_r²SCAN_eV": 2.57, "final-state_part_in_r²SCAN_eV": -3.98}], "in_r²SCAN": {"bader_charge_without_and_with_the_hole_e": [-1.17, -0.77], "species'_gain_of_bader_electrons_with_the_hole": 0.61, "correction_for_the_hole's_images_already_included_eV": 0.0}}, {"line": "C 1s", "atom": "C2", "which_is": "C in tBuCOOH, bonded to 2 O and C, and to Mo of the surface", "atoms_like_it_with_itself": 1, "bond_lengths_ang": {"O": [1.44, 1.44], "C": [1.53], "surface Mo": [2.17]}, "height_over_the_clean_face's_outermost_heavy_atom_ang": 2.1, "binding_energy_eV": {"r²SCAN": 286.43, "RPBE": 286.41, "PBEsol": 286.57}, "shifts": [{"from": "free tBuCOOH's C bonded to 2 O and C", "eV": {"r²SCAN": -3.52, "RPBE": -3.44, "PBEsol": -3.2}, "initial-state_part_in_r²SCAN_eV": 0.2, "final-state_part_in_r²SCAN_eV": -3.72}], "in_r²SCAN": {"bader_charge_without_and_with_the_hole_e": [0.63, -0.11], "species'_gain_of_bader_electrons_with_the_hole": 0.7, "correction_for_the_hole's_images_already_included_eV": -0.01}}, {"line": "O 1s", "atom": "O3", "which_is": "O in tBuCOOH, bonded to H and C, and to Mo of the surface", "atoms_like_it_with_itself": 1, "bond_lengths_ang": {"H": [0.97], "C": [1.44], "surface Mo": [2.23]}, "height_over_the_clean_face's_outermost_heavy_atom_ang": 2.2, "binding_energy_eV": {"r²SCAN": 533.42, "RPBE": 533.39, "PBEsol": 533.48}, "shifts": [{"from": "free tBuCOOH's O bonded to H and C", "eV": {"r²SCAN": -1.77, "RPBE": -1.85, "PBEsol": -1.61}, "initial-state_part_in_r²SCAN_eV": 1.32, "final-state_part_in_r²SCAN_eV": -3.09}], "in_r²SCAN": {"bader_charge_without_and_with_the_hole_e": [-1.21, -0.84], "species'_gain_of_bader_electrons_with_the_hole": 0.55, "correction_for_the_hole's_images_already_included_eV": -0.01}}, {"line": "C 1s", "atom": "C4", "which_is": "C in tBuCOOH, bonded to 3 H and C", "atoms_like_it_with_itself": 3, "bond_lengths_ang": {"H": [1.09, 1.09, 1.1], "C": [1.53]}, "height_over_the_clean_face's_outermost_heavy_atom_ang": 3.3, "binding_energy_eV": {"r²SCAN": 284.53, "RPBE": 284.56, "PBEsol": 284.48}, "shifts": [{"from": "free tBuCOOH's C bonded to 3 H and C (the mean of 3 such atoms, at 290.60 eV in r²SCAN, which lie from 290.44 to 290.69)", "eV": {"r²SCAN": -1.44, "RPBE": -1.54, "PBEsol": -1.4}, "initial-state_part_in_r²SCAN_eV": 0.74, "final-state_part_in_r²SCAN_eV": -2.18}], "in_r²SCAN": {"bader_charge_without_and_with_the_hole_e": [-0.04, -1.12], "species'_gain_of_bader_electrons_with_the_hole": 0.4, "range_of_the_like_atoms'_initial-state_shifts_from_this_one_eV": [-0.13, 0.16], "correction_for_the_hole's_images_already_included_eV": -0.08}}, {"line": "C 1s", "atom": "C5", "which_is": "C in tBuCOOH, bonded to 4 C", "atoms_like_it_with_itself": 1, "bond_lengths_ang": {"C": [1.53, 1.53, 1.53, 1.54]}, "height_over_the_clean_face's_outermost_heavy_atom_ang": 3.4, "binding_energy_eV": {"r²SCAN": 285.4, "RPBE": 285.45, "PBEsol": 285.5}, "shifts": [{"from": "free tBuCOOH's C bonded to 4 C", "eV": {"r²SCAN": -1.26, "RPBE": -1.33, "PBEsol": -1.17}, "initial-state_part_in_r²SCAN_eV": 0.71, "final-state_part_in_r²SCAN_eV": -1.97}], "in_r²SCAN": {"bader_charge_without_and_with_the_hole_e": [0.11, -0.98], "species'_gain_of_bader_electrons_with_the_hole": 0.46, "correction_for_the_hole's_images_already_included_eV": -0.11}}, {"line": "Mo 3d5/2", "atom": "Mo6", "which_is": "surface Mo bonded to 10 Mo, and to C and O of the species", "atoms_like_it_with_itself": 1, "bond_lengths_ang": {"Mo": "2.69 to 3.22", "species C": [2.17], "species O": [2.32]}, "height_over_the_clean_face's_outermost_heavy_atom_ang": 0.1, "binding_energy_eV": {"r²SCAN": 227.79, "RPBE": 227.77, "PBEsol": 227.77}, "shifts": [{"from": "the substrate's own line", "eV": {"r²SCAN": -0.11, "RPBE": -0.12, "PBEsol": -0.12}, "initial-state_part_in_r²SCAN_eV": 0.02, "final-state_part_in_r²SCAN_eV": -0.13}], "in_r²SCAN": {"bader_charge_without_and_with_the_hole_e": [0.29, -0.16], "correction_for_the_hole's_images_already_included_eV": 0.0}}, {"line": "Mo 3d5/2", "atom": "Mo7", "which_is": "surface Mo bonded to 10 Mo, and to O of the species", "atoms_like_it_with_itself": 3, "bond_lengths_ang": {"Mo": "2.64 to 3.17", "species O": [2.19]}, "height_over_the_clean_face's_outermost_heavy_atom_ang": 0.0, "binding_energy_eV": {"r²SCAN": 227.85, "RPBE": 227.83, "PBEsol": 227.84}, "shifts": [{"from": "the substrate's own line", "eV": {"r²SCAN": -0.05, "RPBE": -0.07, "PBEsol": -0.05}, "initial-state_part_in_r²SCAN_eV": 0.08, "final-state_part_in_r²SCAN_eV": -0.13}], "in_r²SCAN": {"bader_charge_without_and_with_the_hole_e": [0.2, -0.23], "range_of_the_like_atoms'_initial-state_shifts_from_this_one_eV": [-0.01, 0.08], "correction_for_the_hole's_images_already_included_eV": 0.0}}], "agreement_of_the_functionals": {"shifts_whose_sign_they_agree_on": 6, "shifts_whose_sign_they_disagree_on": 0, "other_shifts_within_0.1_eV_of_zero_in_one_or_more": 1, "their_mean_span": "0.17 eV, or 13% of the shifts' mean size"}, "clean_face's_top_atoms'_binding_energies_in_r²SCAN_eV": ["Mo bonded to 10 Mo, 0.0 Å deep: 227.71", "Mo bonded to 14 Mo, 2.1 Å deep: 228.03"], "structure": {"about": "In Å, with z along the outward normal. The atoms with lines are numbered, and the rest of the species and the slab's nearest atoms follow.", "cell_ang": [[10.891, 0.0, 0.0], [-3.63, 10.268, 0.0], [0.0, 0.0, 22.0]], "atoms": ["O1 0.00 0.00 0.00", "C2 0.18 -1.29 0.61", "O3 1.60 -1.49 0.72", "C4 -1.98 -1.10 1.89", "C5 -0.48 -1.41 1.98", "Mo6 -0.49 -1.79 -1.39", "Mo7 -1.44 0.85 -1.41", "C 0.17 -0.42 2.96", "C -0.30 -2.85 2.47", "H 0.12 0.60 2.58", "H 1.22 -0.67 3.16", "H -0.35 -0.45 3.92", "H -2.43 -1.21 2.88", "H -2.17 -0.08 1.54", "H -2.48 -1.80 1.22", "H 0.76 -3.11 2.54", "H -0.75 -2.96 3.46", "H -0.78 -3.55 1.79", "H 2.02 -0.77 1.22", "Mo 1.38 0.82 -1.43", "Mo 2.35 -1.83 -1.35", "Mo -2.26 3.35 -1.45", "Mo -4.08 0.80 -1.46", "Mo -2.27 -0.48 -3.58", "Mo -0.47 2.08 -3.57", "Mo -3.18 -1.77 -1.45", "Mo 0.43 -4.34 -1.46", "Mo -1.40 -3.06 -3.62", "Mo 0.45 -0.47 -3.58", "Mo -3.19 2.09 -3.60", "Mo 1.33 -3.04 -3.57", "Mo -2.29 -4.33 -1.47", "Mo 0.44 3.39 -1.47"]}, "run_times": ["the ground state of a slab in VASP, in PBEsol and then RPBE and then r²SCAN (81 atoms): 2,326 s on 16 vCPUs (AMD EPYC).", "a core hole of a slab in VASP, in PBEsol and then RPBE and then r²SCAN, 7 runs (81 atoms): 1,707 to 4,887 s each on 16 vCPUs (AMD EPYC, Intel Xeon)."]}